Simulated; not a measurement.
{"series": "The ions of CH₄₋ₙFₙ, in the gas", "what_changes": "the number of H ligands that F replaces, n", "about": "These values are gathered from the members' own records, and the series may have further members that aren't given here. A pair of members is compared in the methods that have both. The methods disagree on it if two put it in opposite orders, each by more than any stated margin, and it's otherwise too close to tell if one is within that margin. Signs are counted likewise. A percentage is null where the mean size is within the margin. Agreement between methods doesn't show that they're right.", "quantities": [{"quantity": "the vertical ionisation energy, in eV", "methods_and_checks": ["Single points in PySCF, in a triple-zeta basis with diffuse functions (quadruple zeta for CCSD(T)), on ωB97X-D3(BJ) structures, with a shared spin–orbit shift and, unless the value is vertical, zero-point energy. A member may never have been made. The check that follows covers only the members that are marked as within it. On 58 measured vertical ionisation energies of main-group molecules (all closed-shell, and mostly halides, hydrides and organics), ωB97M-V is off by a mean of 0.14 eV (1.3%), which passes the limit of 3% that was set beforehand, as do its trends."], "members": [{"member": "CH4", "note": "It's within the check.", "ωB97M-V": 14.16, "PBE0-D3(BJ)": 14.07, "r²SCAN-D4": 13.98, "B2GP-PLYP-D3(BJ)": 14.24, "CCSD(T)": 14.37}, {"member": "CH3F", "note": "It's within the check.", "ωB97M-V": 13.06, "PBE0-D3(BJ)": 12.97, "r²SCAN-D4": 12.81, "B2GP-PLYP-D3(BJ)": 13.33, "CCSD(T)": 13.37}, {"member": "CH2F2", "note": "It's within the check. ωB97M-V is 0.38 eV from CCSD(T) for this value, so the main value is unsure.", "ωB97M-V": 13.12, "PBE0-D3(BJ)": 12.98, "r²SCAN-D4": 12.66, "B2GP-PLYP-D3(BJ)": 13.26, "CCSD(T)": 13.5}, {"member": "CHF3", "note": "It's within the check. ωB97M-V is 0.43 eV from CCSD(T) for this value, so the main value is unsure.", "ωB97M-V": 14.55, "PBE0-D3(BJ)": 14.37, "r²SCAN-D4": 13.99, "B2GP-PLYP-D3(BJ)": 14.74, "CCSD(T)": 14.98}, {"member": "CF4", "note": "It's within the check. ωB97M-V's vertical ionisation energy is 0.40 eV (2%) below the measured value that our check had for this molecule. CCSD(T) is within 0.16 eV of it. ωB97M-V is 0.56 eV from CCSD(T) for this value, so the main value is unsure.", "ωB97M-V": 15.8, "PBE0-D3(BJ)": 15.52, "r²SCAN-D4": 14.95, "B2GP-PLYP-D3(BJ)": 15.97, "CCSD(T)": 16.35}], "agreement": {"margin": 0.05, "all methods": {"on_each_member's_sign": {"agree": 5, "disagree": 0}, "on_each_pair's_order": {"agree": 8, "disagree": 1, "too_close_to_tell": 1}}, "PBE0-D3(BJ) against ωB97M-V": {"on_each_member's_sign": {"agree": 5, "disagree": 0}, "on_each_pair's_order": {"agree": 9, "disagree": 0, "too_close_to_tell": 1}, "mean_difference": -0.156, "mean_absolute_difference_as_percent_of_the_mean_size": 1.1, "mean_absolute_difference_in_changes_between_members_as_percent_of_their_mean_size": 6.8}, "r²SCAN-D4 against ωB97M-V": {"on_each_member's_sign": {"agree": 5, "disagree": 0}, "on_each_pair's_order": {"agree": 8, "disagree": 1, "too_close_to_tell": 1}, "mean_difference": -0.46, "mean_absolute_difference_as_percent_of_the_mean_size": 3.3, "mean_absolute_difference_in_changes_between_members_as_percent_of_their_mean_size": 23.9}, "B2GP-PLYP-D3(BJ) against ωB97M-V": {"on_each_member's_sign": {"agree": 5, "disagree": 0}, "on_each_pair's_order": {"agree": 9, "disagree": 1}, "mean_difference": 0.17, "mean_absolute_difference_as_percent_of_the_mean_size": 1.2, "mean_absolute_difference_in_changes_between_members_as_percent_of_their_mean_size": 6.2}, "CCSD(T) against ωB97M-V": {"on_each_member's_sign": {"agree": 5, "disagree": 0}, "on_each_pair's_order": {"agree": 10, "disagree": 0}, "mean_difference": 0.376, "mean_absolute_difference_as_percent_of_the_mean_size": 2.7, "mean_absolute_difference_in_changes_between_members_as_percent_of_their_mean_size": 11.6}}}, {"quantity": "the adiabatic ionisation energy, in eV", "methods_and_checks": ["Single points in PySCF, in a triple-zeta basis with diffuse functions (quadruple zeta for CCSD(T)), on ωB97X-D3(BJ) structures, with a shared spin–orbit shift and, unless the value is vertical, zero-point energy. A member may never have been made. Each ion has the lowest form that any start reached. Other isomers weren't searched for, and may lie lower. The check that follows covers only the members that are marked as within it. On 34 measured adiabatic ionisation energies of main-group molecules (mostly small hydrides, halides and alkyls, and none of Ga, In, Sn or Zn), ωB97M-V is off by a mean of 0.16 eV (1.6%), which passes the limit of 3% that was set beforehand, as do its trends."], "members": [{"member": "CH4", "note": "It's within the check.", "ωB97M-V": 12.47, "PBE0-D3(BJ)": 12.38, "r²SCAN-D4": 12.32, "B2GP-PLYP-D3(BJ)": 12.48, "CCSD(T)": 12.56}, {"member": "CH3F", "note": "It's within the check.", "ωB97M-V": 12.28, "PBE0-D3(BJ)": 12.16, "r²SCAN-D4": 12.07, "B2GP-PLYP-D3(BJ)": 12.37, "CCSD(T)": 12.51}, {"member": "CH2F2", "note": "It's within the check.", "ωB97M-V": 12.4, "PBE0-D3(BJ)": 12.24, "r²SCAN-D4": 12.08, "B2GP-PLYP-D3(BJ)": 12.52, "CCSD(T)": 12.7}, {"member": "CHF3", "note": "It's within the check.", "ωB97M-V": 13.46, "PBE0-D3(BJ)": 13.25, "r²SCAN-D4": 13.06, "B2GP-PLYP-D3(BJ)": 13.53, "CCSD(T)": 13.7}, {"member": "CF4", "note": "CF4⁺ has 1 stretched or broken C–F bond (2.55 Å). Without the long bond, its pieces are CF3 (Hirshfeld charge +0.92) and F (Hirshfeld charge +0.08). So this value isn't comparable with an intact ion's.", "ωB97M-V": 14.34, "PBE0-D3(BJ)": 14.32, "r²SCAN-D4": 14.31, "B2GP-PLYP-D3(BJ)": 14.34, "CCSD(T)": 14.43}], "agreement": {"margin": 0.05, "all methods": {"on_each_member's_sign": {"agree": 5, "disagree": 0}, "on_each_pair's_order": {"agree": 7, "disagree": 1, "too_close_to_tell": 2}}, "PBE0-D3(BJ) against ωB97M-V": {"on_each_member's_sign": {"agree": 5, "disagree": 0}, "on_each_pair's_order": {"agree": 10, "disagree": 0}, "mean_difference": -0.12, "mean_absolute_difference_as_percent_of_the_mean_size": 0.9, "mean_absolute_difference_in_changes_between_members_as_percent_of_their_mean_size": 8.7}, "r²SCAN-D4 against ωB97M-V": {"on_each_member's_sign": {"agree": 5, "disagree": 0}, "on_each_pair's_order": {"agree": 9, "disagree": 0, "too_close_to_tell": 1}, "mean_difference": -0.222, "mean_absolute_difference_as_percent_of_the_mean_size": 1.7, "mean_absolute_difference_in_changes_between_members_as_percent_of_their_mean_size": 17.6}, "B2GP-PLYP-D3(BJ) against ωB97M-V": {"on_each_member's_sign": {"agree": 5, "disagree": 0}, "on_each_pair's_order": {"agree": 9, "disagree": 0, "too_close_to_tell": 1}, "mean_difference": 0.058, "mean_absolute_difference_as_percent_of_the_mean_size": 0.4, "mean_absolute_difference_in_changes_between_members_as_percent_of_their_mean_size": 6.2}, "CCSD(T) against ωB97M-V": {"on_each_member's_sign": {"agree": 5, "disagree": 0}, "on_each_pair's_order": {"agree": 8, "disagree": 1, "too_close_to_tell": 1}, "mean_difference": 0.19, "mean_absolute_difference_as_percent_of_the_mean_size": 1.5, "mean_absolute_difference_in_changes_between_members_as_percent_of_their_mean_size": 11.0}}}, {"quantity": "the peak of the total cross section for ionisation by electrons, in Å²", "methods_and_checks": ["The binary-encounter-Bethe (BEB) model, on PySCF's Hartree–Fock orbitals with its threshold moved to DFT's ionisation energy, or on G₀W₀'s levels from ωB97X-D3(BJ). Both have core potentials beyond Ne. On 13 measured peak cross sections of main-group molecules (etchants, CO2 and halides of Si, Ga, Ge and Sn), BEB on Hartree–Fock's levels is off by a mean of 1.54 Å² (20.6%), and it misses the limits that were set beforehand (20% in values, 50% in their differences, and 85% of those with the right sign). On those 13, BEB on G₀W₀'s levels is off by 22.7%, and misses the limits too. On 7 more (alcohols, oxides of nitrogen and C2H2), which are too few to judge, the two are off by 12.5% and 20.6%, or 16.1% and 19.5% with a rough value for SiMe4."], "members": [{"member": "CH4", "BEB on Hartree–Fock's levels": 3.57, "BEB on G₀W₀'s levels": 3.53}, {"member": "CH3F", "BEB on Hartree–Fock's levels": 3.94, "BEB on G₀W₀'s levels": 4.1}, {"member": "CH2F2", "BEB on Hartree–Fock's levels": 4.25, "BEB on G₀W₀'s levels": 4.78}, {"member": "CHF3", "BEB on Hartree–Fock's levels": 4.66, "BEB on G₀W₀'s levels": 5.38}, {"member": "CF4", "BEB on Hartree–Fock's levels": 5.37, "BEB on G₀W₀'s levels": 5.97}], "agreement": {"BEB on G₀W₀'s levels against BEB on Hartree–Fock's levels": {"on_each_member's_sign": {"agree": 5, "disagree": 0}, "on_each_pair's_order": {"agree": 10, "disagree": 0}, "mean_difference": 0.394, "mean_absolute_difference_as_percent_of_the_mean_size": 9.4, "mean_absolute_difference_in_changes_between_members_as_percent_of_their_mean_size": 45.4}}}, {"quantity": "the mean static electronic polarisability, in Å³", "methods_and_checks": ["ωB97M-V without its VV10 term, in PySCF, with all electrons in x2c-TZVPPall and diffuse functions. The polarisability is the electronic part alone, from the dipole in small static fields. The check that follows covers only the members that are marked as within it. On 16 measured polarisabilities (of hydrides, halides, three metallocenes and OsO4), ωB97M-V is off by a mean of 0.31 Å³ (3.6%), which passes the limit of 6% that was set beforehand, as do its trends."], "members": [{"member": "CH4", "note": "It's within the check.", "ωB97M-V": 2.5}, {"member": "CH3F", "note": "It's within the check.", "ωB97M-V": 2.54}, {"member": "CH2F2", "note": "It's within the check.", "ωB97M-V": 2.65}, {"member": "CHF3", "note": "It's within the check.", "ωB97M-V": 2.8}, {"member": "CF4", "note": "It's within the check.", "ωB97M-V": 2.89}]}]}